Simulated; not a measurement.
{"material": "AlN with Ca on 16.7% of the cation sites and Hf on 16.7% of the cation sites, as a (0001) film at -3% biaxial strain", "series": ["AlN with 8 X on cation sites and 8 Hf on cation sites, in a cell of 48 formula units, as a film at -3% strain: the element X changes", "AlN with 8 Ca on cation sites and 8 X on cation sites, in a cell of 48 formula units, as a film at -3% strain: the element X changes", "AlN with n Ca on cation sites and n Hf on cation sites, in a cell of 48 formula units, as a film at -3% strain: the number n changes", "AlN with 8 Ca on cation sites and 8 Hf on cation sites, in a cell of 48 formula units, as a film: the strain changes"], "method": "Plane-wave PAW DFT in our DFT code, with static nuclei, in a neutral periodic cell of 48 formula units, Al32Ca8Hf8N48. Structures were searched with the learned potential PET-MAD, which also proposed the steps, and relaxed on r²SCAN+rVV10's forces at the k-point (¼, ¼, ¼). Values in r²SCAN, PBEsol and LDA are each relaxed again in that functional, on its own lattice, and HSE06's are single points on the r²SCAN+rVV10 structures. Energies, gaps and charges are taken on four k-points that include Γ, after a search for lower electronic states, which also tries spin in the main method, and in the others if the gap is narrow. A gap is between the last filled and the first empty level there, a defect's included. The smooth cutoff is centred at 570 eV, or 510 eV in HSE06. The film is a bulk cell with no surfaces, whose plane is held at this strain from the same composition's stress-free wurtzite phase (positive is tensile). Its height is free. The cations are in one fixed quasi-random arrangement. Coordinations are Hoppe's effective ones, with their weighted bond lengths. The dopants' and vacancies' sites aren't searched again in the reversed state, so it can differ in energy. Uniform reversal is a climbing elastic band on which the columns of atoms along c are held in step. The atoms are otherwise free. A barrier is its top over the starting state. That top wasn't tested for a second unstable direction, so a lower way may lie beside it. The polarisation is half the charge that a reversal moves along c, by Berry phases. Those phases, and the images' and the reversed state's energies, are at (¼, ¼, ¼). The steepest slope is the field along c at which the band's own path would run downhill throughout. Nothing is relaxed in a field, so it only estimates the intrinsic coercive field. Real films switch by nuclei and moving walls, at lower fields. The free path holds no atoms, and its barrier depends on the cell's size. It was searched with PET-MAD, on which its way between the saddles rests. The other methods have only the saddle that is highest in the main one.", "known_errors": ["The checks against measurements give mean differences, for r²SCAN+rVV10 unless another method is named. Our marks were set beforehand. A value's is in brackets, and changes between compositions or stresses have to be within 50% of their size, with 80% going the right way.", "The polarisation, against the remanent one of AlScN, AlBN, AlYN, AlGdN, GaScN and ZnMgO films: 7% off on 15 values (mark 10%); the changes are 37% off; 6 of 6 go the right way. This met our marks.", "The steepest slope of a uniform reversal's energy against its polarisation, in stress-free cells, against alloy films' coercive fields: 4.0 times as large on 9 values (mark 50%). This missed our marks. In clamped AlScN it's 6 times. Films switch by nuclei and moving walls.", "That slope's relative changes, against those of coercive fields: the changes are 39% off; 12 of 14 go the right way. This met our marks.", "Barriers have no measured values. Other dopants weren't checked, nor the effects of vacancies.", "VASP's r²SCAN+rVV10 differs by 1% on 6 barriers (of 228 meV per formula unit on average).", "In undoped crystals, on 24 barriers (of 409 meV per formula unit on average), the differences from the RPA are 3% for r²SCAN+rVV10, 4% for r²SCAN, 8% for PBEsol, 4% for LDA and 2% for HSE06.", "The free path is searched twice, the second time harder, and the lower sound one is kept. ", "Our DFT code warns that the Berry phases' mesh is coarse, but 2×2×4 k-points changed 7 polarisations by 0.2% at most.", "Another quasi-random arrangement of the dopants changed 12 uniform barriers by 4% on average, and 19 meV per formula unit at most."], "doubts": ["Some of these results are doubtful; see the notes after them."], "starting_state": {"r²SCAN+rVV10": {"a_A": 3.199, "c_A": 5.292, "c_over_a": 1.654, "mean_u": 0.3768, "least_and_most_buckling_of_a_column_A": [0.34, 0.83], "volume_per_cation_site_A3": 23.45, "by_element": {"Al": {"coordination": 3.9, "bond_A": 1.89, "bader_charge_e": 2.49}, "Ca": {"coordination": 4.0, "bond_A": 2.253, "bader_charge_e": 1.42}, "Hf": {"coordination": 4.0, "bond_A": 2.03, "bader_charge_e": 2.28}, "N": {"coordination": 3.5, "bond_A": 1.924, "bader_charge_e": -2.28}}, "mean_stress_in_the_plane_GPa": -9.2}, "gap_eV": {"r²SCAN+rVV10": 2.17, "HSE06": 2.95}}, "uniform_reversal": {"by the layered hexagonal structure": {"motion": "Each buckled layer flattens, and buckles the other way.", "polarisation_uC_per_cm2": {"r²SCAN+rVV10": 129.2, "r²SCAN": 128.9, "PBEsol": 128.7, "LDA": 130.6}, "no_field": "In r²SCAN+rVV10, r²SCAN, PBEsol and LDA the band takes another way, or is too irregular for one.", "r²SCAN+rVV10": {"anions'_mean_travel_against_the_cations_A": 1.293, "effective_charge_of_an_anion_over_that_travel_e": -2.93, "images": {"charge_switched_uC_per_cm2": [0.0, 1.3, 6.9, 27.8, 80.9, 126.0, 152.2, 200.9, 233.7, 254.0, 258.6, 258.6, 258.5], "largest_force_left_eV_per_A": 0.87}}, "top": {"r²SCAN+rVV10": {"a_A": 3.199, "c_A": 5.358, "c_over_a": 1.675, "mean_u": 0.5209, "least_and_most_buckling_of_a_column_A": [-0.16, -0.02], "volume_per_cation_site_A3": 23.74, "by_element": {"Al": {"coordination": 3.4, "bond_A": 1.829, "bader_charge_e": 2.47}, "Ca": {"coordination": 4.3, "bond_A": 2.296, "bader_charge_e": 1.42}, "Hf": {"coordination": 4.1, "bond_A": 2.057, "bader_charge_e": 2.35}, "N": {"coordination": 3.0, "bond_A": 1.873, "bader_charge_e": -2.28}}, "mean_stress_in_the_plane_GPa": -16.2}, "gap_eV": {"r²SCAN+rVV10": 1.84, "HSE06": 2.48}}}}, "r²SCAN+rVV10_structure_at_the_top_by_the_layered_hexagonal_structure": {"cell_A": [[9.597, 0.0, 0.0], [0.0, 11.082, 0.0], [0.0, 0.0, 10.715]], "fractional_positions": {"Al": "0.9710 0.0253 0.8838; 0.1639 0.2518 0.9602; 0.0150 0.1521 0.2708; 0.9898 0.9985 0.5057; 0.1667 0.2579 0.4850; 0.9832 0.1790 0.6565; 0.1516 0.4146 0.6941; 0.0112 0.6954 0.1410; 0.1626 0.9138 0.2606; 0.9896 0.5043 0.4451; 0.9999 0.6669 0.7544; 0.1688 0.9240 0.6710; 0.3408 0.1685 0.2281; 0.4982 0.4125 0.2244; 0.5316 0.2539 0.4962; 0.3365 0.4795 0.9469; 0.4908 0.7352 0.9727; 0.5042 0.9208 0.2762; 0.5142 0.7411 0.4442; 0.4970 0.9088 0.6531; 0.8361 0.2178 0.9926; 0.6718 0.1547 0.2314; 0.6733 0.9987 0.4711; 0.8311 0.2490 0.4349; 0.7041 0.1318 0.7464; 0.8417 0.4123 0.7214; 0.6704 0.5063 0.9574; 0.8392 0.9468 0.1759; 0.6905 0.5080 0.4743; 0.8388 0.7545 0.4580; 0.6946 0.6726 0.7194; 0.8160 0.9170 0.6806", "Ca": "0.1593 0.4095 0.2323; 0.2288 0.0180 0.0354; 0.3315 0.0380 0.4542; 0.3375 0.1632 0.7428; 0.5319 0.3862 0.7306; 0.3641 0.6569 0.7353; 0.5512 0.9970 0.9199; 0.8389 0.8038 0.9414", "Hf": "0.9976 0.4932 0.9605; 0.2024 0.7925 0.9094; 0.1671 0.7358 0.5038; 0.5243 0.2474 0.9985; 0.3370 0.6655 0.1889; 0.3486 0.4768 0.4898; 0.8278 0.4097 0.1959; 0.6857 0.6784 0.1985", "N": "0.0115 0.0000 0.2207; 0.1807 0.2215 0.2883; 0.9938 0.1627 0.4779; 0.1439 0.4224 0.4636; 0.9989 0.0123 0.6923; 0.1387 0.2572 0.6826; 0.0116 0.1648 0.9731; 0.1757 0.4088 0.9827; 0.9758 0.5333 0.1737; 0.1621 0.7539 0.2290; 0.9858 0.6595 0.4706; 0.1526 0.9162 0.4932; 0.0013 0.4976 0.7537; 0.1537 0.7536 0.7024; 0.0306 0.6696 0.9509; 0.0607 0.9053 0.9644; 0.3344 0.0009 0.2524; 0.5015 0.2514 0.2068; 0.3531 0.2302 0.5075; 0.5484 0.4146 0.5041; 0.3354 0.9566 0.7453; 0.5530 0.2009 0.8103; 0.3289 0.1830 0.9819; 0.5076 0.4253 0.9624; 0.3540 0.5014 0.2661; 0.5038 0.7571 0.2502; 0.3538 0.6595 0.4720; 0.5076 0.9053 0.4615; 0.3243 0.4704 0.6895; 0.5464 0.7591 0.6965; 0.3360 0.6379 0.9698; 0.3869 0.8661 0.9964; 0.6764 0.9876 0.2580; 0.8526 0.2355 0.2551; 0.6694 0.1637 0.4402; 0.8378 0.4153 0.4442; 0.6520 0.0063 0.6503; 0.8217 0.2538 0.6967; 0.6896 0.1463 0.0609; 0.8158 0.3901 0.9958; 0.6520 0.4970 0.1964; 0.8553 0.7835 0.1739; 0.6845 0.6653 0.4360; 0.8355 0.9084 0.5049; 0.7041 0.5165 0.7604; 0.8492 0.7585 0.7292; 0.6580 0.6691 0.0017; 0.7857 0.0001 0.8776"}}, "notes_on_the_results": {"doubts": ["A force of 0.09 eV/Å is left in the top of the route by the layered hexagonal structure.", "In r²SCAN the band by the layered hexagonal structure settled on another way than in r²SCAN+rVV10, so its top (447.3 meV per formula unit) isn't counted as this route's barrier.", "In PBEsol the band by the layered hexagonal structure turns sharply at its highest image, which thus wasn't climbing when the band ended. So that barrier is only that image's height, and may be no saddle's."]}, "run_times": ["one route's r²SCAN+rVV10 relaxations and elastic bands in our DFT code, with starts and steps from PET-MAD (96 atoms): 5,484 s on 8 vCPUs (AMD EPYC 9755).", "a search for paths with PET-MAD, and its r²SCAN+rVV10 saddles in our DFT code, 2 runs (96 atoms): 3,072 to 5,995 s each on 16 vCPUs (AMD EPYC 9755, Intel Xeon 6975P-C).", "r²SCAN+rVV10 single points in our DFT code, with a search for lower electronic states and Bader charges (96 atoms): 609 s on 8 vCPUs (AMD EPYC 9755).", "the phases, bands and saddle relaxed again in r²SCAN, in our DFT code, with steps from PET-MAD (96 atoms): 3,414 s on 8 vCPUs (AMD EPYC 9755).", "r²SCAN single points in our DFT code, with a search for lower electronic states (96 atoms): 199 s on 8 vCPUs (AMD EPYC 9755).", "the phases, bands and saddle relaxed again in PBEsol, in our DFT code, with steps from PET-MAD (96 atoms): 2,107 s on 8 vCPUs (AMD EPYC 9755).", "PBEsol single points in our DFT code, with a search for lower electronic states (96 atoms): 59 s on 8 vCPUs (AMD EPYC 9755).", "the phases, bands and saddle relaxed again in LDA, in our DFT code, with steps from PET-MAD (96 atoms): 1,604 s on 8 vCPUs (AMD EPYC 9755).", "LDA single points in our DFT code, with a search for lower electronic states (96 atoms): 55 s on 8 vCPUs (AMD EPYC 9755).", "HSE06 single points in our DFT code, with a search for lower electronic states (96 atoms): 24 s on one H100.", "r²SCAN+rVV10 single points in our DFT code, with a search for lower electronic states and Berry phases (96 atoms): 580 s on 8 vCPUs (AMD EPYC 9755).", "r²SCAN single points in our DFT code, with a search for lower electronic states and Berry phases (96 atoms): 1,395 s on 8 vCPUs (AMD EPYC 9755).", "PBEsol single points in our DFT code, with a search for lower electronic states and Berry phases (96 atoms): 299 s on 8 vCPUs (AMD EPYC 9755).", "LDA single points in our DFT code, with a search for lower electronic states and Berry phases (96 atoms): 254 s on 8 vCPUs (AMD EPYC 9755)."]}